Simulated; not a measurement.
{"formula": "Rb6Si10O23", "space_group": "Amm2", "property": "Raman spectrum", "method": {"name": "harmonic modes at Γ, from force constants, Born charges and Raman tensors by perturbation theory in r²SCAN, with Placzek's formula for a powder's areas at 532 nm and 300 K, off resonance", "program": "The DFT code, with our own scripts for the modes, their symmetries and their areas", "known_error": "In our tests on 40 insulators, half of 110 measured Raman lines were met within 1.4%, and nine in ten within 7%; the line of largest area was the one that is measured strongest in 8 of 10 crystals (whose spectra we took from memory), and no efficiency was set against a measured one."}, "notes": ["Strongest means of largest area. Widths aren't calculated, and a narrow line may stand taller.", "Only a few kinds of bond are examined in naming a mode's motion, so it may also stretch others.", "Polar modes are given at their transverse frequencies, with only the Raman area that is scattered within about 15 cm⁻¹ of those. Their longitudinal and oblique waves scatter at other frequencies, and are left out of the lines, the total and the shares.", "Stability away from Γ wasn't calculated.", "The remaining notes are on the crystal's structure and ground state.", "The gap in r²SCAN is typically 20 to 30% too narrow, by our tests."], "structure": {"cell": {"a": 8.06, "b": 16.308, "c": 9.344}, "sites": [["Rb", "2a", 0, 0, 0], ["Rb", "2b", 0.5, 0, 0.0076], ["Rb", "4d", 0, 0.1215, 0.6356], ["Rb", "4e", 0.5, 0.1189, 0.6487], ["Si", "4c", 0.1997, 0, 0.3559], ["Si", "8f", 0.1906, 0.1955, 0.9734], ["Si", "8f", 0.3119, 0.1731, 0.2745], ["O", "2a", 0, 0, 0.3256], ["O", "4c", 0.2481, 0, 0.5184], ["O", "4d", 0, 0.1872, 0.0346], ["O", "4e", 0.5, 0.1854, 0.3337], ["O", "8f", 0.1906, 0.2147, 0.3906], ["O", "8f", 0.2493, 0.1208, 0.881], ["O", "8f", 0.2705, 0.077, 0.2582], ["O", "8f", 0.2999, 0.2159, 0.1191]], "relaxed_in": "r²SCAN", "starting_structure": "a measured one from the Crystallography Open Database"}, "values": {"lines_allowed_by_symmetry": 114, "strongest_line_cm-1": 542, "strongest_line_percent_of_area": 32, "strongest_line_efficiency_1e-9_per_cm_per_sr": 25, "total_efficiency_1e-9_per_cm_per_sr": 79, "lines": [{"frequency_cm-1": 36, "symmetry": "B2", "area_percent_of_strongest": null, "kinetic_energy_and_motion": "O 77%, Rb 15%"}, {"frequency_cm-1": 44, "symmetry": "B1", "area_percent_of_strongest": null, "kinetic_energy_and_motion": "Rb 97%"}, {"frequency_cm-1": 47, "symmetry": "A2", "area_percent_of_strongest": null, "kinetic_energy_and_motion": "Rb 99%"}, {"frequency_cm-1": 52, "symmetry": "A1", "area_percent_of_strongest": 1, "kinetic_energy_and_motion": "Rb 90%"}, {"frequency_cm-1": 55, "symmetry": "B2", "area_percent_of_strongest": "<1", "kinetic_energy_and_motion": "Rb 92%"}, {"frequency_cm-1": 56, "symmetry": "B2", "area_percent_of_strongest": "<1", "kinetic_energy_and_motion": "Rb 97%"}, {"frequency_cm-1": 59, "symmetry": "B1", "area_percent_of_strongest": "<1", "kinetic_energy_and_motion": "Rb 43%, O 35%, Si 22%"}, {"frequency_cm-1": 67, "symmetry": "A1", "area_percent_of_strongest": 1, "kinetic_energy_and_motion": "Rb 80%"}, {"frequency_cm-1": 69, "symmetry": "B2", "area_percent_of_strongest": "<1", "kinetic_energy_and_motion": "Rb 92%"}, {"frequency_cm-1": 71, "symmetry": "A1", "area_percent_of_strongest": "<1", "kinetic_energy_and_motion": "Rb 92%"}, {"frequency_cm-1": 72, "symmetry": "A2", "area_percent_of_strongest": "<1", "kinetic_energy_and_motion": "O 61%, Si 27%"}, {"frequency_cm-1": 74, "symmetry": "B2", "area_percent_of_strongest": "<1", "kinetic_energy_and_motion": "Rb 75%, O 18%"}, {"frequency_cm-1": 75, "symmetry": "B2", "area_percent_of_strongest": "<1", "kinetic_energy_and_motion": "Rb 96%"}, {"frequency_cm-1": 75, "symmetry": "B1", "area_percent_of_strongest": "<1", "kinetic_energy_and_motion": "O 51%, Rb 27%, Si 22%"}, {"frequency_cm-1": 76, "symmetry": "A1", "area_percent_of_strongest": 2, "kinetic_energy_and_motion": "Rb 92%"}, {"frequency_cm-1": 77, "symmetry": "B1", "area_percent_of_strongest": "<1", "kinetic_energy_and_motion": "Rb 80%"}, {"frequency_cm-1": 79, "symmetry": "A2", "area_percent_of_strongest": "<1", "kinetic_energy_and_motion": "Rb 88%"}, {"frequency_cm-1": 86, "symmetry": "A1", "area_percent_of_strongest": "<1", "kinetic_energy_and_motion": "Rb 89%"}, {"frequency_cm-1": 90, "symmetry": "B1", "area_percent_of_strongest": "<1", "kinetic_energy_and_motion": "Rb 69%, O 22%"}, {"frequency_cm-1": 92, "symmetry": "A1", "area_percent_of_strongest": "<1", "kinetic_energy_and_motion": "Rb 60%, O 28%"}, {"frequency_cm-1": 96, "symmetry": "A1", "area_percent_of_strongest": "<1", "kinetic_energy_and_motion": "O 57%, Si 24%, Rb 19%"}, {"frequency_cm-1": 101, "symmetry": "B1", "area_percent_of_strongest": "<1", "kinetic_energy_and_motion": "O 48%, Rb 37%, Si 15%"}, {"frequency_cm-1": 103, "symmetry": "B2", "area_percent_of_strongest": "<1", "kinetic_energy_and_motion": "O 84%"}, {"frequency_cm-1": 107, "symmetry": "A1", "area_percent_of_strongest": "<1", "kinetic_energy_and_motion": "O 64%, Rb 30%"}, {"frequency_cm-1": 109, "symmetry": "B2", "area_percent_of_strongest": "<1", "kinetic_energy_and_motion": "Rb 70%, O 21%"}, {"frequency_cm-1": 113, "symmetry": "A2", "area_percent_of_strongest": "<1", "kinetic_energy_and_motion": "O 92%"}, {"frequency_cm-1": 120, "symmetry": "B2", "area_percent_of_strongest": "<1", "kinetic_energy_and_motion": "O 81%"}, {"frequency_cm-1": 134, "symmetry": "A1", "area_percent_of_strongest": "<1", "kinetic_energy_and_motion": "O 94%"}, {"frequency_cm-1": 138, "symmetry": "A2", "area_percent_of_strongest": 6, "kinetic_energy_and_motion": "O 73%, Si 26%"}, {"frequency_cm-1": 145, "symmetry": "B1", "area_percent_of_strongest": 3, "kinetic_energy_and_motion": "O 66%, Si 33%"}, {"frequency_cm-1": 152, "symmetry": "B1", "area_percent_of_strongest": 2, "kinetic_energy_and_motion": "O 87%"}, {"frequency_cm-1": 158, "symmetry": "B2", "area_percent_of_strongest": 6, "kinetic_energy_and_motion": "O 76%, Si 21%"}, {"frequency_cm-1": 163, "symmetry": "A2", "area_percent_of_strongest": "<1", "kinetic_energy_and_motion": "O 75%, Si 25%"}, {"frequency_cm-1": 167, "symmetry": "A1", "area_percent_of_strongest": 7, "kinetic_energy_and_motion": "O 80%, Si 19%"}, {"frequency_cm-1": 183, "symmetry": "A2", "area_percent_of_strongest": "<1", "kinetic_energy_and_motion": "O 55%, Si 45%"}, {"frequency_cm-1": 202, "symmetry": "A1", "area_percent_of_strongest": 10, "kinetic_energy_and_motion": "O 83%, Si 17%"}, {"frequency_cm-1": 214, "symmetry": "B2", "area_percent_of_strongest": "<1", "kinetic_energy_and_motion": "O 83%, Si 16%"}, {"frequency_cm-1": 217, "symmetry": "B1", "area_percent_of_strongest": 2, "kinetic_energy_and_motion": "O 81%, Si 19%"}, {"frequency_cm-1": 238, "symmetry": "A1", "area_percent_of_strongest": 7, "kinetic_energy_and_motion": "O 75%, Si 25%"}, {"frequency_cm-1": 239, "symmetry": "B2", "area_percent_of_strongest": 3, "kinetic_energy_and_motion": "O 85%"}, {"frequency_cm-1": 255, "symmetry": "A2", "area_percent_of_strongest": 1, "kinetic_energy_and_motion": "O 83%, Si 17%"}, {"frequency_cm-1": 258, "symmetry": "B1", "area_percent_of_strongest": "<1", "kinetic_energy_and_motion": "O 74%, Si 25%"}, {"frequency_cm-1": 270, "symmetry": "A1", "area_percent_of_strongest": 3, "kinetic_energy_and_motion": "O 79%, Si 21%"}, {"frequency_cm-1": 281, "symmetry": "A2", "area_percent_of_strongest": "<1", "kinetic_energy_and_motion": "O 78%, Si 22%"}, {"frequency_cm-1": 286, "symmetry": "B2", "area_percent_of_strongest": 6, "kinetic_energy_and_motion": "O 80%, Si 20%"}, {"frequency_cm-1": 291, "symmetry": "A1", "area_percent_of_strongest": 24, "kinetic_energy_and_motion": "O 95%"}, {"frequency_cm-1": 297, "symmetry": "B2", "area_percent_of_strongest": "<1", "kinetic_energy_and_motion": "O 88%"}, {"frequency_cm-1": 307, "symmetry": "A2", "area_percent_of_strongest": "<1", "kinetic_energy_and_motion": "O 71%, Si 29%"}, {"frequency_cm-1": 328, "symmetry": "B1", "area_percent_of_strongest": 7, "kinetic_energy_and_motion": "O 68%, Si 32%"}, {"frequency_cm-1": 338, "symmetry": "B2", "area_percent_of_strongest": "<1", "kinetic_energy_and_motion": "O 82%, Si 18%"}, {"frequency_cm-1": 348, "symmetry": "A1", "area_percent_of_strongest": 2, "kinetic_energy_and_motion": "O 89%"}, {"frequency_cm-1": 349, "symmetry": "B1", "area_percent_of_strongest": "<1", "kinetic_energy_and_motion": "O 62%, Si 38%"}, {"frequency_cm-1": 350, "symmetry": "A2", "area_percent_of_strongest": 3, "kinetic_energy_and_motion": "O 56%, Si 44%"}, {"frequency_cm-1": 358, "symmetry": "B2", "area_percent_of_strongest": "<1", "kinetic_energy_and_motion": "O 94%"}, {"frequency_cm-1": 366, "symmetry": "B1", "area_percent_of_strongest": "<1", "kinetic_energy_and_motion": "O 66%, Si 34%"}, {"frequency_cm-1": 373, "symmetry": "A2", "area_percent_of_strongest": 3, "kinetic_energy_and_motion": "O 87%"}, {"frequency_cm-1": 385, "symmetry": "B1", "area_percent_of_strongest": "<1", "kinetic_energy_and_motion": "O 60%, Si 40%"}, {"frequency_cm-1": 388, "symmetry": "B2", "area_percent_of_strongest": "<1", "kinetic_energy_and_motion": "O 90%"}, {"frequency_cm-1": 392, "symmetry": "A1", "area_percent_of_strongest": 3, "kinetic_energy_and_motion": "O 89%"}, {"frequency_cm-1": 401, "symmetry": "A1", "area_percent_of_strongest": 6, "kinetic_energy_and_motion": "O 86%"}, {"frequency_cm-1": 403, "symmetry": "A2", "area_percent_of_strongest": "<1", "kinetic_energy_and_motion": "O 62%, Si 38%"}, {"frequency_cm-1": 412, "symmetry": "B1", "area_percent_of_strongest": 1, "kinetic_energy_and_motion": "O 65%, Si 35%"}, {"frequency_cm-1": 414, "symmetry": "A1", "area_percent_of_strongest": 7, "kinetic_energy_and_motion": "O 94%"}, {"frequency_cm-1": 414, "symmetry": "B2", "area_percent_of_strongest": 2, "kinetic_energy_and_motion": "O 93%"}, {"frequency_cm-1": 431, "symmetry": "A1", "area_percent_of_strongest": 2, "kinetic_energy_and_motion": "O 90%"}, {"frequency_cm-1": 447, "symmetry": "B2", "area_percent_of_strongest": "<1", "kinetic_energy_and_motion": "O 88%"}, {"frequency_cm-1": 455, "symmetry": "B1", "area_percent_of_strongest": "<1", "kinetic_energy_and_motion": "O 66%, Si 34%"}, {"frequency_cm-1": 461, "symmetry": "A2", "area_percent_of_strongest": "<1", "kinetic_energy_and_motion": "O 65%, Si 35%"}, {"frequency_cm-1": 470, "symmetry": "B2", "area_percent_of_strongest": "<1", "kinetic_energy_and_motion": "O 75%, Si 25%"}, {"frequency_cm-1": 476, "symmetry": "A2", "area_percent_of_strongest": "<1", "kinetic_energy_and_motion": "O 72%, Si 28%"}, {"frequency_cm-1": 482, "symmetry": "A1", "area_percent_of_strongest": 1, "kinetic_energy_and_motion": "O 69%, Si 31%"}, {"frequency_cm-1": 487, "symmetry": "B1", "area_percent_of_strongest": "<1", "kinetic_energy_and_motion": "O 60%, Si 40%"}, {"frequency_cm-1": 496, "symmetry": "A1", "area_percent_of_strongest": "<1", "kinetic_energy_and_motion": "O 61%, Si 39%"}, {"frequency_cm-1": 501, "symmetry": "B2", "area_percent_of_strongest": "<1", "kinetic_energy_and_motion": "O 66%, Si 34%"}, {"frequency_cm-1": 542, "symmetry": "A1", "area_percent_of_strongest": 100, "kinetic_energy_and_motion": "O 75%, Si 25%"}, {"frequency_cm-1": 577, "symmetry": "B2", "area_percent_of_strongest": "<1", "kinetic_energy_and_motion": "Si 51%, O 49%"}, {"frequency_cm-1": 584, "symmetry": "B1", "area_percent_of_strongest": "<1", "kinetic_energy_and_motion": "O 62%, Si 38%"}, {"frequency_cm-1": 602, "symmetry": "A1", "area_percent_of_strongest": 3, "kinetic_energy_and_motion": "O 58%, Si 42%"}, {"frequency_cm-1": 635, "symmetry": "B2", "area_percent_of_strongest": "<1", "kinetic_energy_and_motion": "O 63%, Si 37%"}, {"frequency_cm-1": 640, "symmetry": "A2", "area_percent_of_strongest": "<1", "kinetic_energy_and_motion": "Si 62%, O 38%"}, {"frequency_cm-1": 696, "symmetry": "B1", "area_percent_of_strongest": "<1", "kinetic_energy_and_motion": "O 52%, Si 48%"}, {"frequency_cm-1": 699, "symmetry": "A2", "area_percent_of_strongest": "<1", "kinetic_energy_and_motion": "O 51%, Si 49%; stretches Si–O"}, {"frequency_cm-1": 703, "symmetry": "A1", "area_percent_of_strongest": 2, "kinetic_energy_and_motion": "Si 66%, O 34%"}, {"frequency_cm-1": 749, "symmetry": "A2", "area_percent_of_strongest": "<1", "kinetic_energy_and_motion": "Si 77%, O 23%; stretches Si–O"}, {"frequency_cm-1": 757, "symmetry": "A1", "area_percent_of_strongest": 2, "kinetic_energy_and_motion": "Si 74%, O 26%; stretches Si–O"}, {"frequency_cm-1": 762, "symmetry": "B2", "area_percent_of_strongest": "<1", "kinetic_energy_and_motion": "Si 77%, O 23%; stretches Si–O"}, {"frequency_cm-1": 766, "symmetry": "B1", "area_percent_of_strongest": "<1", "kinetic_energy_and_motion": "Si 74%, O 26%; stretches Si–O"}, {"frequency_cm-1": 784, "symmetry": "A1", "area_percent_of_strongest": 1, "kinetic_energy_and_motion": "Si 69%, O 31%; stretches Si–O"}, {"frequency_cm-1": 794, "symmetry": "B2", "area_percent_of_strongest": "<1", "kinetic_energy_and_motion": "Si 69%, O 31%; stretches Si–O"}, {"frequency_cm-1": 805, "symmetry": "A1", "area_percent_of_strongest": "<1", "kinetic_energy_and_motion": "Si 70%, O 30%; stretches Si–O"}, {"frequency_cm-1": 805, "symmetry": "B2", "area_percent_of_strongest": "<1", "kinetic_energy_and_motion": "Si 76%, O 24%; stretches Si–O"}, {"frequency_cm-1": 983, "symmetry": "A2", "area_percent_of_strongest": "<1", "kinetic_energy_and_motion": "O 80%, Si 20%; stretches Si–O"}, {"frequency_cm-1": 989, "symmetry": "B1", "area_percent_of_strongest": 2, "kinetic_energy_and_motion": "O 79%, Si 21%; stretches Si–O"}, {"frequency_cm-1": 1001, "symmetry": "A2", "area_percent_of_strongest": "<1", "kinetic_energy_and_motion": "O 76%, Si 24%; stretches Si–O"}, {"frequency_cm-1": 1012, "symmetry": "B1", "area_percent_of_strongest": "<1", "kinetic_energy_and_motion": "O 72%, Si 28%; stretches Si–O"}, {"frequency_cm-1": 1017, "symmetry": "A1", "area_percent_of_strongest": "<1", "kinetic_energy_and_motion": "O 71%, Si 29%; stretches Si–O"}, {"frequency_cm-1": 1017, "symmetry": "B2", "area_percent_of_strongest": "<1", "kinetic_energy_and_motion": "O 73%, Si 27%; stretches Si–O"}, {"frequency_cm-1": 1023, "symmetry": "B1", "area_percent_of_strongest": "<1", "kinetic_energy_and_motion": "O 86%; stretches Si–O"}, {"frequency_cm-1": 1024, "symmetry": "A2", "area_percent_of_strongest": "<1", "kinetic_energy_and_motion": "O 75%, Si 25%; stretches Si–O"}, {"frequency_cm-1": 1029, "symmetry": "B1", "area_percent_of_strongest": "<1", "kinetic_energy_and_motion": "O 80%, Si 20%; stretches Si–O"}, {"frequency_cm-1": 1060, "symmetry": "B1", "area_percent_of_strongest": "<1", "kinetic_energy_and_motion": "O 60%, Si 40%; stretches Si–O"}, {"frequency_cm-1": 1060, "symmetry": "A2", "area_percent_of_strongest": "<1", "kinetic_energy_and_motion": "O 61%, Si 39%; stretches Si–O"}, {"frequency_cm-1": 1076, "symmetry": "A1", "area_percent_of_strongest": 20, "kinetic_energy_and_motion": "O 72%, Si 28%; stretches Si–O"}, {"frequency_cm-1": 1086, "symmetry": "A1", "area_percent_of_strongest": "<1", "kinetic_energy_and_motion": "O 55%, Si 45%; stretches Si–O"}, {"frequency_cm-1": 1086, "symmetry": "B2", "area_percent_of_strongest": "<1", "kinetic_energy_and_motion": "O 58%, Si 42%; stretches Si–O"}, {"frequency_cm-1": 1096, "symmetry": "B1", "area_percent_of_strongest": "<1", "kinetic_energy_and_motion": "O 71%, Si 29%; stretches Si–O"}, {"frequency_cm-1": 1104, "symmetry": "A2", "area_percent_of_strongest": "<1", "kinetic_energy_and_motion": "O 84%, Si 16%; stretches Si–O"}, {"frequency_cm-1": 1106, "symmetry": "B2", "area_percent_of_strongest": "<1", "kinetic_energy_and_motion": "O 76%, Si 24%; stretches Si–O"}, {"frequency_cm-1": 1115, "symmetry": "A2", "area_percent_of_strongest": "<1", "kinetic_energy_and_motion": "O 72%, Si 28%; stretches Si–O"}, {"frequency_cm-1": 1117, "symmetry": "A1", "area_percent_of_strongest": 27, "kinetic_energy_and_motion": "O 67%, Si 33%; stretches Si–O"}, {"frequency_cm-1": 1117, "symmetry": "B1", "area_percent_of_strongest": 5, "kinetic_energy_and_motion": "O 75%, Si 25%; stretches Si–O"}, {"frequency_cm-1": 1121, "symmetry": "B2", "area_percent_of_strongest": "<1", "kinetic_energy_and_motion": "O 71%, Si 29%; stretches Si–O"}, {"frequency_cm-1": 1144, "symmetry": "A1", "area_percent_of_strongest": 12, "kinetic_energy_and_motion": "O 74%, Si 26%; stretches Si–O"}, {"frequency_cm-1": 1152, "symmetry": "B1", "area_percent_of_strongest": "<1", "kinetic_energy_and_motion": "O 77%, Si 23%; stretches Si–O"}], "optical_modes_by_where_symmetry_allows_them": {"Raman": "24A2", "Raman and infrared": "32A1 + 28B1 + 30B2"}, "mean_electronic_permittivity": 2.37}, "ground_state": {"method": "r²SCAN", "program": "dft", "energy_above_hull_meV_per_atom": 0, "magnetic_order": "none"}, "notes_on_the_results": {"notes": ["Its lines under 50 cm⁻¹ aren't counted among the strongest, in the shares or in the efficiencies. They lie close to the laser's own line, and their areas go nearly as the inverse square of an unsure frequency. As calculated, and in percent of the strongest line above 50 cm⁻¹, those areas are 6 at 36, 2 at 44 and under 1 at 47 cm⁻¹.", "In the vibration at 542 cm⁻¹, with the largest move of an atom taken as 0.1 Å, the first-order changes of length include +0.01 to +0.04 Å for Si–O (1.57 to 1.66 Å long, and changing most at 1.63) and −0.10 to +0.08 Å for Rb–O (2.97 to 3.51 Å long, and changing most at 3.04).", "For the three strongest lines above 50 cm⁻¹, the sites with at least 15% of the kinetic energy are: O7 (15%) in the A1 line at 542 cm⁻¹; O5 (24%) and O8 (18%) in the A1 line at 1117 cm⁻¹; O5 (32%), O6 (24%) and O8 (18%) in the A1 line at 291 cm⁻¹. An element's sites are numbered in the structure's order."]}, "run_times": {"this_property": ["r²SCAN DFPT Γ-point phonons, permittivity and Born charges with their ground state (39 atoms, 16 k-points, further k-points of its own for the field's response): 7.1 min on 4 vCPUs (Intel Xeon Platinum 8124M).", "r²SCAN DFPT Raman tensors and χ⁽²⁾ with their ground state (39 atoms, 2×2×2 k-mesh, 3×3×3 k-mesh for the density and further k-points of its own for the field's response): 3.0 min on 16 vCPUs (AMD EPYC).", "Together these used 77 vCPU-minutes."]}}